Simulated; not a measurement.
{"formula": "Al2O3", "space_group": "R-3c", "property": "an insulator's optical gap, which is its quasiparticle gap less the exciton's binding", "method": {"name": "G₀W₀ with the Bethe–Salpeter equation, starting from the crystal as relaxed in r²SCAN", "program": "dft", "as_run": ["Optical gap by G₀W₀ and the Bethe–Salpeter equation, in the DFT code, from r²SCAN's states on its structure from r²SCAN. Spin–orbit coupling, phonons and the ions' screening are left out."], "by_quantity": ["optical gap: G₀W₀ and the Bethe–Salpeter equation, for the lowest exciton, which may be dark or indirect"], "in_general": "The lowest singlet exciton's binding energy is taken off G₀W₀'s gap from r²SCAN, which copper can make 1 eV too low. Spin–orbit coupling, phonons and the ions' screening are left out. The result missed 45 measured optical gaps above 3 eV by 0.4 eV on average, against HSE06's 0.8. It was 0.3 eV too high in d⁰ and f⁰ oxides under 5 eV, probably partly because our basis is incomplete, and averaged 0.3 too low above 5 eV. The DFT code calculates the quasiparticle levels and solves the equation. Our own scripts extrapolate both in k-points and basis, subtract the binding from the gap, and use the Wannier–Mott formula for an exciton that is too wide.", "caveats": ["No parameter was fitted to measurement, but r²SCAN is G₀W₀'s usual start here because it came nearest to measured gaps in tests, which may have included this crystal."]}, "notes": ["Optical gap by G₀W₀ and the Bethe–Salpeter equation, in the DFT code, from r²SCAN's states on its structure from r²SCAN. Spin–orbit coupling, phonons and the ions' screening are left out."], "values": {"optical_gap_by_G₀W₀_and_the_Bethe–Salpeter_equation_in_eV": 9.16, "energy_of_the_lowest_direct_exciton_by_G₀W₀_and_the_Bethe–Salpeter_equation_in_eV": 9.16, "excess_of_the_least_direct_gap_over_the_band_gap_by_G₀W₀_before_the_exciton_in_eV": 0, "binding_energy_of_the_exciton_that_the_optical_gap_counts_in_eV": 0.48, "band_gap_by_G₀W₀_before_the_exciton_in_eV": 9.64, "is_found_to_have_a_dark_or_weak_lowest_exciton_with_no_bright_line_within_0.4_eV_(counted_as_no_if_its_brightness_isn't_calculated)": false}, "structure": {"cell": {"a": 4.759, "c": 12.995}, "sites": [["Al", "12c", 0, 0, 0.1481], ["O", "18e", 0.3064, 0, 0.25]], "relaxed_in": "r²SCAN", "starting_structure": "a measured one from the Crystallography Open Database"}, "notes_on_the_results": {"notes": ["Band gap by G₀W₀: 9.64 eV, direct, at Γ.", "On r²SCAN's bands, all moved by one shift, the equation binds the lowest singlet exciton by 0.51 eV below the least direct gap, with an electronic permittivity of 2.82 in the random-phase approximation, after numerical corrections to the 0.53 and 0.49 eV that meshes of 343 and 729 k-points give. On G₀W₀'s own levels, by a run on a coarse mesh, that becomes 0.48 eV.", "The lowest singlet is bright.", "Optical gap: 9.16 eV, with a numerical error of about 0.07 eV."], "on_the_method": {"uncertainty_of_the_calculation": {"optical gap": "0.07 eV"}}}, "run_times": {"this_calculation": ["G₀W₀@r²SCAN quasiparticle energies with their ground state, 5 runs (10 atoms): from 16 s (2×2×2 k-mesh, 217 bands, 100 eV screening cutoff) to 5.2 min (2×2×2 k-mesh, 849 bands, 260 eV screening cutoff) on 4 vCPUs (Intel Xeon), summing to 11 min.", "G₀W₀@r²SCAN quasiparticle energies with their ground state (10 atoms, 2×2×2 k-mesh, 1,583 bands, 400 eV screening cutoff): 7.6 min on 16 vCPUs (Intel Xeon).", "r²SCAN single point with band energies, 3 runs (10 atoms): from 3 s (100 k-points, bands at 14 k-points) to 12 s (448 k-points, bands at 24 k-points) on 4 vCPUs (Intel Xeon), summing to 21 s.", "r²SCAN DFPT permittivity and Born charges with their ground state (10 atoms, 162 k-points): 8 s on 16 vCPUs (Intel Xeon).", "BSE@r²SCAN singlet and triplet excitons with their ground state and RPA screening, 5 runs (10 atoms): from 4 s (4×4×4 k-mesh, 9 valence and 1 conduction band, 68 empty bands in the screening, 50 eV screening cutoff) to 3.5 min (9×9×9 k-mesh, 9 valence and 1 conduction band, 68 empty bands in the screening, 50 eV screening cutoff) on 16 vCPUs, summing to 5.8 min.", "BSE@G₀W₀@r²SCAN singlet exciton with its quasiparticle energies and ground state (10 atoms, 7×7×7 k-mesh, 9 valence and 1 conduction band, 193 empty bands in the screening, 100 eV screening cutoff): 17 min on 16 vCPUs (Intel Xeon).", "Together these used 9.0 vCPU-hours."]}}